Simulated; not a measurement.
{"formula": "InSbSe3", "space_group": "Cmc2_1", "property": "Pockels effect", "method": {"name": "r²SCAN perturbation theory for χ⁽²⁾, the Raman tensors and the Born charges, and r²SCAN+rVV10 finite displacements for the vibrations at Γ, in a clamped cell at 0 K and at low optical frequency", "program": "The DFT code, with our own scripts for combining those by Veithen, Gonze and Ghosez's formula", "known_error": "In our tests on three crystals whose gaps in r²SCAN are under 1.5 eV, CdSe's r was 0.9 times the measured one, GaAs's 1.4 times, and CuCl's had the wrong sign."}, "notes": ["r is in Voigt's notation, with x, y and z along a, b and c. Symmetry gives the entries that aren't listed, and all change sign in the inverted crystal.", "Each largest value is over all polarisations of the light and directions of the field. The field's sense, which isn't given, is the one that makes r positive, and its parts' signs follow that.", "A field E changes the refractive index n by −n³rE/2.", "A direction in square brackets is a lattice vector's.", "The values leave out spin–orbit coupling."], "caution": "The crystal's structure or ground state is in some doubt; see the notes after the results.", "structure": {"cell": {"a": 3.953, "b": 19.818, "c": 6.822}, "sites": [["In", "4a", 0, 0.1587, 0], ["Sb", "4a", 0, 0.3515, 0.0042], ["Se", "4a", 0, 0.0749, 0.6716], ["Se", "4a", 0, 0.2541, 0.3499], ["Se", "4a", 0, 0.4169, 0.6603]], "relaxed_in": "r²SCAN+rVV10", "starting_structure": "a calculated one from the Alexandria database"}, "values": {"largest_r_pm_per_V": 11.4, "largest_n3r_pm_per_V": 502, "largest_n3r_over_the_permittivity_along_the_field_pm_per_V": 15.4, "of_the_largest_r": {"light_polarised": "along c", "field": "along c", "electrons_part_pm_per_V": 2.39, "ions_part_pm_per_V": 9.04, "clamped_permittivity_along_the_field": 34.3, "vibrations_that_give_most": [{"frequency_cm-1": 79, "part_pm_per_V": 3.68, "kinetic_energy": "60% on Se, 22% on In and 18% on Sb"}, {"frequency_cm-1": 105, "part_pm_per_V": 2.32, "kinetic_energy": "64% on Se, 24% on In and 12% on Sb"}]}, "of_the_largest_n3r": {"light_polarised": "along [101]", "field": "at θ = 54° from z and φ = 180° from x", "refractive_index": 3.56, "r_pm_per_V": 11.1, "electrons_part_pm_per_V": 2.23, "ions_part_pm_per_V": 8.91, "vibrations_that_give_most": [{"frequency_cm-1": 98, "part_pm_per_V": 4.61, "kinetic_energy": "86% on Se and 12% on Sb"}, {"frequency_cm-1": 79, "part_pm_per_V": 1.39, "kinetic_energy": "60% on Se, 22% on In and 18% on Sb"}]}, "of_the_largest_n3r_over_the_permittivity": {"light_polarised": "at θ = 5° from z and φ = 90° from x", "field": "at θ = 47° from z and φ = 90° from x", "refractive_index": 3.506, "r_pm_per_V": 7.86, "electrons_part_pm_per_V": 1.66, "ions_part_pm_per_V": 6.2, "clamped_permittivity_along_the_field": 22.0, "vibrations_that_give_most": [{"frequency_cm-1": 79, "part_pm_per_V": 2.46, "kinetic_energy": "60% on Se, 22% on In and 18% on Sb"}, {"frequency_cm-1": 105, "part_pm_per_V": 1.59, "kinetic_energy": "64% on Se, 24% on In and 12% on Sb"}]}, "r_pm_per_V": {"r33": -11.4, "r51": 10.3, "r13": 7.79, "r23": -1.9, "r42": -1.13}, "electrons_parts_pm_per_V": {"r33": -2.39, "r51": 2.06, "r13": 1.83, "r23": -0.46, "r42": -0.35}, "ions_parts_pm_per_V": {"r33": -9.04, "r51": 8.29, "r13": 5.96, "r23": -1.43, "r42": -0.78}, "refractive_indices_for_light_polarised": {"along a": 3.724, "along b": 3.048, "along c": 3.509}}, "ground_state": {"method": "r²SCAN+rVV10", "program": "dft", "energy_above_hull_meV_per_atom": 22, "magnetic_order": "none"}, "notes_on_the_results": {"notes": ["The electrons' response keeps r²SCAN's own gap, which is about 0.7 eV on its k-mesh, though a mesh can miss the band edges. The cell is clamped, as above its acoustic resonances, so the part that a piezoelectric strain adds is left out.", "The remaining notes are on the crystal's structure and ground state.", "In a separate calculation of its elastic constants at 0 K, a strain lowered the structure's energy, so it came out mechanically unstable. These values are for it undistorted.", "The crystal lies 22 meV per atom above another structure of this formula, one from the Materials Project in space group Pnma.", "In r²SCAN+rVV10, a gap as narrow as this crystal's is often half the real one, or less."]}, "run_times": {"this_property": ["r²SCAN DFPT Raman tensors and χ⁽²⁾ with their ground state (10 atoms, 36 k-points, 1,125-point k-mesh for the density and further k-points of its own for the field's response): 9.7 min on 16 vCPUs (AMD EPYC).", "r²SCAN+rVV10 finite-difference Γ-point phonons with their ground state (10 atoms, 135 k-points): 2.5 min on 16 vCPUs (AMD EPYC).", "r²SCAN DFPT permittivity and Born charges with their ground state (10 atoms, 135 k-points, further k-points of its own for the field's response): 67 s on 16 vCPUs (AMD EPYC).", "Together these used 3.5 vCPU-hours."]}}